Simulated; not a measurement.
{"formula": "La4Ag3In2", "space_group": "C2/m", "property": "plasma frequency and Fermi velocity", "method": {"name": "r²SCAN", "program": "The DFT code and BoltzTraP2 26.3.1", "known_error": "In our tests on 28 metals, its plasma frequencies missed the measured ones by 13% in the median and were mostly too high, most of all in the magnets Fe and FeSn, at 1.7 and 2.6 times the measured."}, "notes": ["BoltzTraP2 interpolated the bands from 1840 irreducible k-points. The sums over the Fermi surface are at 300 K, without spin–orbit coupling. The plasma frequency is Drude's, unscreened. All electrons are taken to have one mean free path λ, which isn't calculated. Correlations that make electrons heavier are left out.", "These are the figures of the magnetic order that is given, and can change much with that order."], "caution": "The crystal's structure or ground state is in some doubt; see the notes after the results.", "structure": {"cell": {"a": 10.675, "b": 5.149, "c": 9.436, "beta": 106.27}, "sites": [["La", "4i", 0.0669, 0, 0.3556], ["La", "4i", 0.3606, 0, 0.1019], ["Ag", "2a", 0, 0, 0], ["Ag", "4i", 0.3668, 0, 0.4369], ["In", "4i", 0.2661, 0, 0.7265]], "relaxed_in": "r²SCAN", "starting_structure": "a calculated one from the Alexandria database"}, "values": {"plasma_frequency_eV": 1.96, "rms_fermi_velocity_1e5_m_per_s": 2.6, "resistivity_times_mean_free_path_1e-16_ohm_m2": 36.9, "lowest_plasma_frequency_eV": 1.76, "highest_plasma_frequency_eV": 2.16, "resistivity_times_mean_free_path_along_best_axis_1e-16_ohm_m2": 32.2, "resistivity_times_mean_free_path_along_worst_axis_1e-16_ohm_m2": 45.8, "spin_polarisation_of_current_percent": 9}, "ground_state": {"method": "r²SCAN", "program": "dft", "energy_above_hull_meV_per_atom": 41, "magnetic_order": "ferromagnetic", "kind_of_order_is_decided_in_this_method": false}, "notes_on_the_results": {"notes": ["The plasma frequency is 2.16 eV at 2° from the normal to the bc plane, 1.95 along b and 1.76 at 2° from c, with a root mean square of 1.96.", "The resistivity times λ is 32.2 × 10⁻¹⁶ Ω m² at 3° from the normal to the bc plane, 35.4 along b and 45.8 at 3° from c, with a harmonic mean of 36.9.", "The mean plasma frequency is 1.45 eV for the majority spin and 1.33 eV for the minority spin, which add in squares. In these sums the two spins have 0.40 and 0.20 states per eV and atom, with root-mean-square velocities of 2.35 and 3.06 × 10⁵ m/s. With one relaxation time, the current's spin polarisation is 9%, in favour of the majority spin.", "The remaining notes are on the crystal's structure and ground state.", "The magnetic order is undecided, since the lowest states are too close to rank with confidence. DFT often gives a metal weak moments that the real one lacks, so this one's may not be real."]}, "run_times": {"this_property": ["r²SCAN single point with band energies, 9 runs (9 atoms, 384 k-points, spin-polarised): from 41 s (bands at 95 k-points) to 69 s (bands at 320 k-points) on 16 vCPUs (AMD EPYC), summing to 8.9 min.", "BoltzTraP2, band interpolation and Boltzmann transport, 4 runs (9 atoms): from 3 s (12 bands, 95 irreducible k-points) to 12 s (13 bands, 1,840 irreducible k-points) on 4 vCPUs (AMD EPYC), summing to 24 s.", "Together these used 2.4 vCPU-hours."]}}